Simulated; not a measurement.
{"formula": "La6Mg5Ga", "space_group": "Cmmm", "property": "optical response and colour of a metal", "method": {"name": "r²SCAN", "program": "dft", "known_error": "In our tests on 21 metals, its reflectance near 633 nm missed the measured one by 4 percentage points in the median, but by 19 to 28 in copper, TiN and AuAl₂, and in an earlier test by 38 in VN."}, "notes": ["The spectrum is that of independent particles, without local fields or spin–orbit coupling. The free electrons' damping isn't calculated, but taken as 0.1 eV. The transitions between bands are smeared by 0.1 eV, and their lifetimes, which would smooth peaks and dips, are left out.", "A reflectance is a flat surface's at normal incidence, and the colour is that of its mirror reflection in daylight. They and ε are means over polarisations. The film is free-standing and has that mean ε, and the sunlight is AM1.5G. The sphere is far smaller than the wavelength, and a value for a range is a mean over photon energy.", "r²SCAN misplaces the f levels of La, so the transitions from or to them are unreliable.", "The lowest plasmon is taken as the first energy at which ε₁ rises through zero with an ε₂ under 2, or under 5 if that zero is sharp. The strongest peak of energy loss can lie far higher. Over 8 eV ε₁ often grazes zero, so the plasmon can be many eV wide, and another zero could have counted. Its energy hasn't been tested against measurement."], "values": {"unscreened_plasma_energy_of_free_electrons_eV": 2.37, "least_unscreened_plasma_energy_over_polarisations_eV": 1.97, "polarisation_of_plasmon_and_onset": "along c", "lowest_plasmon_eV": 10.61, "interband_onset_eV": null, "reflectance_percent": {"450 nm": 58, "550 nm": 59, "633 nm": 62, "650 nm": 62}, "permittivity_at_633_nm": {"ε1": -7.5, "ε2": 21}, "interband_ε2": {"0.5 eV": 45, "0.75 eV": 32, "1 eV": 34, "1.25 eV": 35, "1.5 eV": 29, "2 eV": 19, "3 eV": 10, "5 eV": 5.0}, "plasmonic_quality_−ε1/ε2_at_633_nm": 0.36, "colour_CIELAB": {"L*": 81, "a*": 2, "b*": 1, "C*": 2}, "sunlight_absorbed_by_an_opaque_piece_percent": 40, "daylight_through_a_10_nm_film_percent": 25, "width_of_hyperbolic_range_eV": 0.0, "absorption_of_a_small_sphere_in_water_um2_per_um3": {"400 to 700 nm": 18, "700 to 1350 nm": 4.6}, "mean_interband_ε2_from_800_to_2500_nm": 34}, "structure": {"cell": {"a": 5.546, "b": 16.669, "c": 7.933}, "sites": [["La", "4k", 0, 0, 0.2667], ["La", "8n", 0, 0.3397, 0.259], ["Mg", "2b", 0.5, 0, 0], ["Mg", "4i", 0, 0.1687, 0], ["Mg", "4j", 0, 0.1742, 0.5], ["Ga", "2c", 0.5, 0, 0.5]], "relaxed_in": "r²SCAN", "starting_structure": "a calculated one from the Alexandria database"}, "ground_state": {"method": "r²SCAN", "program": "dft", "energy_above_hull_meV_per_atom": 19, "magnetic_order": "none"}, "notes_on_the_results": {"notes": ["The free electrons' plasma energy is 2.37 eV (2.3 along a, 2.0 along b and 2.8 along c). The plasmon is given for light polarised along c, where the crystal conducts best. That polarisation's ε₁ first rises through zero at 0.67 eV, but with an ε₂ of 32 that is too damped to count as a plasmon. The lowest zero that is sharp, or has little loss, is the plasmon at 10.61 eV. By axis, the lowest plasmons are: none under 8 eV (a zero at 0.66 eV is too damped) along a, 4.86 eV (a zero at 0.71 eV is too damped) along b and none under 8 eV (a zero at 0.67 eV is too damped) along c.", "Up to 8 eV, the mean ε₂ of the transitions between bands has a local peak of 5.2 at 5.2 eV. For light polarised along c, the ε₂ of the transitions between bands is already over 1 at 0.3 eV, the lowest energy that is looked at, so no onset is given. A clear window, in which it stays under 1 just above the plasmon, is looked for only where the plasmon lies under 5 eV.", "At 633 nm, depending on the polarisation, it reflects 60% along a, 63% along b and 63% along c, a contrast of 2 points by the unrounded values.", "Between 0.5 and 5 eV, a small sphere of it in water absorbs with its most prominent peak at 4.48 eV, where its cross-section for each volume is 117 μm² per μm³ and ε is −2.5 + 3.4i for the polarisation that absorbs most. The sphere's plasmon needs ε₁ near −3.5 and a small ε₂.", "From 4.86 eV to 5.00 eV, ε₁ is negative for one polarisation and positive for another, and that is the widest of several such stretches. But to count as hyperbolic it has to be larger in size than ε₂ in both, and no such range is 0.05 eV wide. Within that stretch it comes nearest at 4.92 eV, where ε is −0.50 + 3.7i along a, 0.50 + 4.5i along b and −1.5 + 5.2i along c."]}, "run_times": {"this_property": ["r²SCAN single point with independent-particle optics (12 atoms, 160 k-points, 80-point k-mesh for the optics, 238 bands, k·p interpolation between the k-points): 3.8 min on 4 vCPUs (AMD EPYC)."]}}